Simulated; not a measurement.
{"formula": "Ca7Tl2PbN2", "space_group": "Cmmm", "property": "orbital make-up of the electronic states", "method": {"name": "r²SCAN, with Löwdin's projections of the states", "program": "our DFT code", "known_error": "In our tests on 61 crystals, our DFT code and VASP agreed within 0.05 eV on a centre and 1 point on a share nine times in ten, but another choice of orbitals often changes a share by 10 to 60% of itself, and typically moves a centre by 0.1 eV, or by 0.3 for an early metal's d and 0.7 for a metal's p."}, "notes": ["Our DFT code projects the states on free atoms' orbitals, made orthogonal by Löwdin's method, and our own script averages over energy, so counts and shares are approximate.", "A shell's centre is the mean energy of the middle 80% of its filled states, over all its element's atoms, and its marks are the means around their 10% and 90% points. Its count includes its share of the bonds, so a formally empty shell has one too.", "What a shell has below the lowest energy that is counted, as in the 2s bands of N, O and F, is left out, so its count can be short.", "Energies are from the Fermi level, and states are counted down to −12 eV, or −17 for Tl 6s and Pb 6s. A shell may have gaps between its marks, so its centre is a mean and needn't be a level. Weight in a distant band can pull a mark far out, and the centre too.", "Densities of states are of both spins, and are converged to about 5%, except beside narrow peaks and in dips. Those at the Fermi level are averaged over about 0.1 eV, so beside a steep edge they take in its tail.", "The rest of the states lies in shells that aren't named, such as most elements' outer s, or in no orbital, as between the atoms. Most metals' empty p shells aren't projected on, so their neighbours' counts and shares take in part of that weight.", "The empty d shell of Ca is projected on for the shares, and not for the counts.", "The d shell of Ca is wide enough to take in part of the neighbours' states, so its weight at the Fermi level can be too high.", "These states are calculated without spin–orbit coupling, which would split Pb 6p and Tl 6p."], "values": {"filled_shells": {"Tl 6s": {"electrons_per_atom": 1.6, "centre_eV": -6.32, "lower_mark_eV": -7.6, "upper_mark_eV": -4.0}, "Tl 6p": {"electrons_per_atom": 2.8, "centre_eV": -1.11, "lower_mark_eV": -4.1, "upper_mark_eV": -0.2}, "Pb 6s": {"electrons_per_atom": 1.7, "centre_eV": -7.94, "lower_mark_eV": -8.2, "upper_mark_eV": -7.0}, "Pb 6p": {"electrons_per_atom": 4.3, "centre_eV": -0.94, "lower_mark_eV": -2.4, "upper_mark_eV": -0.2}, "N 2p": {"electrons_per_atom": 4.9, "centre_eV": -1.8, "lower_mark_eV": -2.6, "upper_mark_eV": -1.0}}, "states_at_the_fermi_level_per_eV_per_atom": 0.39, "mean_states_per_eV_per_atom_in_ranges_from_the_fermi_level": {"−1.5 to 0 eV": 0.74, "−0.3 to 0 eV": 0.55, "0 to 0.3 eV": 0.27, "0 to 1.5 eV": 0.18}, "shares_at_the_fermi_level_percent": {"Ca 3d": 35, "Tl 6p": 34, "Pb 6p": 22, "N 2p": 4, "Tl 6s": 1, "the rest": 4}, "states_at_the_fermi_level_per_eV_per_atom_of_its_element": {"Ca 3d": 0.24, "Tl 6s": 0.018, "Tl 6p": 0.81, "Pb 6s": 0.004, "Pb 6p": 1.05, "N 2p": 0.089}}, "structure": {"cell": {"a": 4.937, "b": 24.587, "c": 4.835}, "sites": [["Ca", "2a", 0, 0, 0], ["Ca", "4i", 0, 0.1956, 0], ["Ca", "4i", 0, 0.4027, 0], ["Ca", "4j", 0, 0.0959, 0.5], ["Tl", "4j", 0, 0.2943, 0.5], ["Pb", "2c", 0.5, 0, 0.5], ["N", "4i", 0, 0.1022, 0]], "relaxed_in": "r²SCAN", "starting_structure": "a calculated one from the Open Quantum Materials Database"}, "ground_state": {"method": "r²SCAN", "program": "our DFT code", "energy_above_hull_meV_per_atom": 0, "magnetic_order": "none"}, "notes_on_the_results": {"notes": ["Within 1.5 eV of the Fermi level the density of states, per eV and atom and averaged over about 0.1 eV, is highest (1.02) at −1.10 eV. It stays above half of that from −2.78 to −0.12 eV, which reaches beyond those 1.5 eV. Within 1.5 eV of the Fermi level it is lowest (0.072) at +0.75 eV."]}, "run_times": {"this_property": ["Our DFT code, r²SCAN single point with density of states, 2 runs (12 atoms, 8×8×8 k-mesh, 14×14×14 k-mesh for the density of states): 99 s to 2.0 min each on 16 vCPUs (Intel Xeon).", "Of these, the runs added for the analysis of the shells (methods run: r²SCAN) used 26 vCPU-minutes.", "Of these, the runs added for the analysis of the Fermi level (methods run: r²SCAN) used 32 vCPU-minutes.", "A calculation may also rest on runs that weren't added for it."]}}